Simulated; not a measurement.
{"formula": "TiCr2B2", "space_group": "I4/mmm", "property": "plasma frequency and Fermi velocity", "method": {"name": "r²SCAN", "program": "The DFT code and BoltzTraP2 26.3.1", "known_error": "In our tests on 28 metals, its plasma frequencies missed the measured ones by 13% in the median and were mostly too high, most of all in the magnets Fe and FeSn, at 1.7 and 2.6 times the measured."}, "notes": ["BoltzTraP2 interpolated the bands from 338 irreducible k-points. The sums over the Fermi surface are at 300 K, without spin–orbit coupling. The plasma frequency is Drude's, unscreened. All electrons are taken to have one mean free path λ, which isn't calculated. Correlations that make electrons heavier are left out.", "The remaining notes are on the crystal's structure and ground state.", "r²SCAN puts the magnetic metals Cr, Fe and Co too low in energy beside many of their compounds, so one that has been made can seem unstable, most of all where that element is among its competing phases."], "structure": {"cell": {"a": 3.251, "c": 9.387}, "sites": [["Ti", "2a", 0, 0, 0], ["Cr", "4d", 0, 0.5, 0.25], ["B", "4e", 0, 0, 0.409]], "relaxed_in": "r²SCAN", "starting_structure": "a guess, made by putting other elements into a structure that a learned potential had relaxed, and scaling its cell"}, "values": {"plasma_frequency_eV": 4.73, "rms_fermi_velocity_1e5_m_per_s": 4.85, "resistivity_times_mean_free_path_1e-16_ohm_m2": 11.1, "lowest_plasma_frequency_eV": 4.44, "highest_plasma_frequency_eV": 4.87, "resistivity_times_mean_free_path_along_best_axis_1e-16_ohm_m2": 10.3, "resistivity_times_mean_free_path_along_worst_axis_1e-16_ohm_m2": 13.0}, "ground_state": {"method": "r²SCAN", "program": "dft", "energy_above_hull_meV_per_atom": 211, "magnetic_order": "none"}, "notes_on_the_results": {"notes": ["The plasma frequency is 4.87 eV in the ab plane and 4.44 along c, with a root mean square of 4.73. On their own k-mesh, these sums have 0.36 states per eV and atom at the Fermi level.", "The resistivity times λ is 10.3 × 10⁻¹⁶ Ω m² in the ab plane and 13.0 along c, with a harmonic mean of 11.1."]}, "run_times": {"this_property": ["r²SCAN single point with band energies, 3 runs (5 atoms, 864 k-points): from 10 s (bands at 153 k-points) to 13 s (bands at 338 k-points) on 4 vCPUs (AMD EPYC), summing to 34 s.", "BoltzTraP2, band interpolation and Boltzmann transport, 2 runs (5 atoms, 5 bands): 7 s (338 irreducible k-points) and 8 s (153 irreducible k-points) on 4 vCPUs (AMD EPYC).", "Together these used 3.3 vCPU-minutes."]}}